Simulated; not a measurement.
{"formula": "Sr5Ta4O15", "space_group": "P-3m1", "property": "lattice thermal conductivity", "of": {"temperature_K": 300}, "method": {"name": "harmonic phonons by finite displacements in r²SCAN", "program": "Our DFT code for the forces and phonopy 4.13 for the interpolation, with our own scripts for the force constants and sums", "known_error": "In our tests of r²SCAN, 11 of 136 crystals with a measured structure had an imaginary mode, and in 7 crystals whose lowest mode was at 20i to 73i cm⁻¹, VASP's lay within 9 cm⁻¹ of it."}, "notes": ["The values leave out spin–orbit coupling.", "The remaining notes are on the crystal's structure and ground state.", "In a wide-gap oxide of Ti, V, Nb, Ta, Mo or W, the gap in r²SCAN is typically 0 to 15% below the measured edge of absorption, by our tests.", "With spin–orbit coupling a gap in r²SCAN is usually too narrow, so it needn't be nearer the real one than the gap without."], "caution": "Some of these results are doubtful; see the notes after them.", "structure": {"cell": {"a": 5.661, "c": 11.538}, "sites": [["Sr", "1a", 0, 0, 0], ["Sr", "2d", "1/3", "2/3", 0.2219], ["Sr", "2d", "1/3", "2/3", 0.5598], ["Ta", "2c", 0, 0, 0.3179], ["Ta", "2d", "1/3", "2/3", 0.8952], ["O", "3e", 0.5, 0, 0], ["O", "6i", 0.1651, 0.8349, 0.8074], ["O", "6i", 0.1687, 0.8313, 0.3908]], "relaxed_in": "r²SCAN", "starting_structure": "a calculated one from the Materials Project"}, "values": {"conductivity_W_per_m_K": null}, "ground_state": {"method": "r²SCAN", "program": "our DFT code", "energy_above_hull_meV_per_atom": 14, "magnetic_order": "none"}, "notes_on_the_results": {"notes": ["No conductivity was calculated, since the Boltzmann equation needs every phonon to be real.", "There are imaginary modes at 4 of the 4 wavevectors that were calculated. The lowest calculated mode is 135i cm⁻¹ at A. It has 100% of its kinetic energy on O, and moves the atoms mostly perpendicular to c. O moves furthest. So the crystal would distort at 0 K, unless zero-point motion prevents it. Heat can make such a structure stable, which harmonic phonons can't show.", "The remaining notes are on the crystal's structure and ground state.", "The crystal lies 14 meV per atom above another structure of this formula, one from the Materials Project in space group P-3c1."]}, "run_times": {"this_property": ["Our DFT code, r²SCAN single point, 23 runs (24 atoms, 32 k-points): 15 to 27 s each on 4 vCPUs (AMD EPYC), summing to 8.6 min.", "Our DFT code, r²SCAN single point, 55 runs (48 atoms, 16 k-points): 16 to 35 s each on 16 vCPUs (AMD EPYC), summing to 20 min.", "Our DFT code, r²SCAN DFPT permittivity and Born charges with their ground state (24 atoms, 36 k-points, further k-points of its own for the field's response): 65 s on 16 vCPUs (AMD EPYC).", "phonopy, phonon spectrum and thermal properties from given force constants (24 atoms): 6 s on 4 vCPUs (AMD EPYC).", "phonopy, phonon density of states from given force constants (24 atoms): 4 s on 4 vCPUs (AMD EPYC).", "Together these used 6.1 vCPU-hours."]}}